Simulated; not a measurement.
{"subject": "Segregation of Si in place of Ni to the coincidence interface of Si-terminated NiSi2(111) with Ti-terminated TiN(111)", "series": ["Guests in place of Ni at the coincidence interface of Si-terminated NiSi2(111) with Ti-terminated TiN(111), in which the guest changes", "Si in place of Ni at the interfaces of NiSi2 (fluorite), in which the other material or the faces that meet changes"], "method": "Plane-wave PAW r²SCAN, at a cutoff of 510 eV, with no spin–orbit coupling, zero-point energy or entropy. The periodic cell has 189 sites and one guest for every 0.88 nm² of the interface, 10.1 Å from its images. Its size is fixed, and its second interface, whose atoms are held, is 16.0 Å away across the NiSi2. The learned potential PET-MAD proposed forms at the interface from 42 starts. r²SCAN relaxed 3 of those forms, mostly the likeliest to be lowest. The perfect crystal, in a cell of 96 sites, was searched likewise. A guest beside a vacancy wasn't tried, and a large one may lie lower there. Nor was it tried on the sites of the TiN or inside that, where it may lie lower. Relaxations ran to 0.015 eV/Å, looser than the program's default, on 4 k-points with a Gaussian smearing of 0.25 eV. Each energy is a single point on 27 k-points, at a smearing of 0.15 eV, with a search for lower electronic states, extrapolated to no smearing. In those the program solves a few k-points and interpolates to the rest, which isn't its default, and the search's trials take a coarser mesh. The other cells' meshes are about as dense. The other methods are such single points on r²SCAN's lowest structures, scaled to their own volume of NiSi2: PBEsol (480 eV, lengths × 1.0007) and RPBE (480 eV, lengths × 1.0174). Neighbours are an element's atoms up to 1.25 times as far as its nearest. A segregation energy is a form's energy less that of the guest's lowest form in the perfect crystal, so a negative one means that the interface binds it. Whether the guest would dissolve or precipitate isn't tested.", "known_errors": "In our tests on 6 cases at interfaces, twice the area moved the lowest segregation energy by 0.04 eV on average (8% of the mean size, and at most 0.11 eV), and the change in the work of separation by 0.07 eV on average (8% of the mean size, and at most 0.18 eV). Harder searches on other potentials found a form over 0.05 eV lower, in the bulk or at the interface, in none of 20 random cases, and on the faces in 4 of 20. None of those tests had a compound wire or SiO2. ", "lab_check": "Too few measurements could be compared to pass or fail our segregation energies at interfaces. Against the only one, a loosely measured enthalpy at Al's interface with Al₂O₃, r²SCAN bound the guest too weakly, by 57% of the measured size.", "clean_interface": {"method": "r²SCAN", "surface_cells_of_wire_and_partner": [7, 12], "angle_between_their_shortest_lattice_vectors_deg": 10.9, "wire_strain_percent": 0, "partner_principal_strains_percent": [-2.8, -2.8], "wire_thickness_A": 16.0, "partner_thickness_A": 9.5, "wire_atoms_in_a_full_layer": 21, "wire_atoms_added_at_the_interface": 0, "wires_outer_layers": [{"atoms": 21, "spacing_from_the_partners_first_layer_A": 2.79}], "pairs_across_the_interface": {"Ni-N": {"shortest_A": 3.99}, "Ni-Ti": {"shortest_A": 2.99, "within_3.41_A": {"pairs_per_nm2": 13.7, "mean_A": 3.09}}, "Si-N": {"shortest_A": 3.36}, "Si-Ti": {"shortest_A": 2.43, "within_3.25_A": {"pairs_per_nm2": 27.3, "mean_A": 2.75}}}, "a_layer_of_the_wire": "It has 3 planes, over which its values are means. The outermost plane is 2.09 Å from the partner's first layer.", "work_of_separation_J_m2": 3.46, "work_of_adhesion_against_a_perfect_face_J_m2": 3.46, "work_of_parting_one_layer_within_the_wire_J_m2": 2.17, "found_by": "learned potentials' searches over translations and the number of the wire's formula units, with the lowest forms relaxed in r²SCAN. The orientation and termination were chosen, and the interface was kept sharp."}, "in_the_perfect_crystal": [{"form": "in place of Ni", "r²SCAN": {"site_without_the_guest": {"neighbours": "8 Si at a mean 2.33 Å", "Voronoi_volume_A3": 11.0}, "guest_to_neighbours_A": {"Si": [2.44, 2.44, 2.44, 2.44, 2.44, 2.44, 2.44, 2.44]}, "guest_Voronoi_volume_A3": 12.6, "largest_move_of_the_host_A": 0.11, "guest_Bader_charge_e": 0.21, "guest_Hirshfeld_moment_muB": 0.0}, "PBEsol": {"guest_Hirshfeld_moment_muB": 0.0}, "RPBE": {"guest_Hirshfeld_moment_muB": 0.0}}], "at_the_interface": [{"form": "in place of Ni, 1.0 Å from the plane (the roomiest site)", "such_places_per_nm2": 3.41, "r²SCAN": {"site_without_the_guest": {"neighbours": "7 Si at a mean 2.37 Å and 4 Ti at a mean 3.41 Å", "Voronoi_volume_A3": 12.9}, "guest_off_that_site_A": 0.67, "guest_to_neighbours_A": {"Si": [2.37, 2.4, 2.46, 2.64, 2.69], "Ti": [2.56, 2.63, 3.19]}, "guest_Voronoi_volume_A3": 14.8, "largest_move_of_the_host_A": 0.53, "guest_Bader_charge_e": -0.51, "guest_Hirshfeld_moment_muB": 0.0}, "PBEsol": {"guest_Hirshfeld_moment_muB": 0.0}, "RPBE": {"guest_Hirshfeld_moment_muB": 0.0}}, {"form": "in place of Ni, 1.7 Å from the plane", "such_places_per_nm2": 1.14, "r²SCAN": {"site_without_the_guest": {"neighbours": "7 Si at a mean 2.35 Å and 3 Ti at a mean 3.11 Å", "Voronoi_volume_A3": 12.0}, "guest_off_that_site_A": 0.56, "guest_to_neighbours_A": {"Si": [2.41, 2.41, 2.41, 2.66, 2.67, 2.67, 2.92], "Ti": [2.72, 2.72, 2.72]}, "guest_Voronoi_volume_A3": 13.7, "largest_move_of_the_host_A": 0.23, "guest_Bader_charge_e": -0.72, "guest_Hirshfeld_moment_muB": 0.0}}, {"form": "in place of Ni, 1.1 Å from the plane (the tightest site)", "such_places_per_nm2": 3.41, "r²SCAN": {"site_without_the_guest": {"neighbours": "7 Si at a mean 2.28 Å and 1 Ti at a mean 3.03 Å", "Voronoi_volume_A3": 11.2}, "guest_off_that_site_A": 1.3, "guest_to_neighbours_A": {"Si": [2.36, 2.44, 2.49, 2.53, 2.58], "Ti": [2.52, 2.69, 2.93], "Ni": [3.17, 3.48, 3.76, 3.95]}, "guest_Voronoi_volume_A3": 14.3, "largest_move_of_the_host_A": 1.22, "guest_Bader_charge_e": -0.52, "guest_Hirshfeld_moment_muB": 0.0}}], "cohesion": {"method": "The cell is parted between its two materials by 13 Å of vacuum, with a dipole correction, and relaxed. The change in the work of separation is the guest's energy on the faces less that in its lowest form at the interface (Rice and Wang's measure), so a positive one strengthens it and a negative one embrittles it. This is ideal brittle parting, with no plasticity, and it matters only as far as the guest gathers there. r²SCAN relaxed 3 of the potential's forms on the faces. The two materials stay joined at the cell's second interface.", "lab_check": "This sort missed its lab check, of the sign of a guest's effect on adhesion. With the guest in the lowest form that counted on either face, r²SCAN (in some cases r²SCAN+rVV10) had the right sign in 12 of 13 cases where it lowers a measured adhesion, and in 6 of 11 where it raises one (3 of 11 before we found values on oxides' faces unsound, and stopped counting them). With the guest kept on the wire's face those were 9 of 13 and 9 of 11. Most of the measurements are loose, and a bare face can be far more reactive than a real one.", "doubts": ["Some of these results are doubtful; see the notes after them."], "with_the_guest_on_the_face_of_the_wire": {"form": "in the outermost plane of the face of NiSi2, with one Ni site left empty 2.1 Å away", "r²SCAN": {"site_without_the_guest": {"neighbours": "7 Si at a mean 2.31 Å"}, "guest_off_that_site_A": 2.13, "guest_to_neighbours_A": {"Ni": [2.36, 2.39], "Si": [2.42, 2.5, 2.52, 2.82]}, "largest_move_of_the_host_A": 2.58, "guest_Bader_charge_e": 0.11, "guest_Hirshfeld_moment_muB": 0.0, "change_in_work_function_eV": 0.16}, "PBEsol": {"guest_Hirshfeld_moment_muB": 0.0}, "RPBE": {"guest_Hirshfeld_moment_muB": 0.0}, "change_in_work_of_separation_eV_per_guest": {"r²SCAN": -0.05, "PBEsol": 0.25, "RPBE": 0.15}, "at_this_coverage": {"r²SCAN": {"J_m2": -0.01, "percent_of_the_clean_work": -0.3}}}, "with_the_guest_on_the_face_of_the_other_material": {"form": "1.9 Å beyond the outermost plane of the face of TiN, with one Ni site left empty on the other face", "r²SCAN": {"site_without_the_guest": {"neighbours": "7 Si at a mean 2.31 Å"}, "guest_to_neighbours_A": {"Ti": [2.52, 2.52, 2.52]}, "largest_move_of_the_host_A": 0.14, "guest_Bader_charge_e": -1.15, "guest_Hirshfeld_moment_muB": 0.06, "change_in_work_function_eV": 0.14, "segregation_energy_eV": -1.01}, "PBEsol": {"guest_Hirshfeld_moment_muB": 0.0}, "RPBE": {"guest_Hirshfeld_moment_muB": 0.03}, "change_in_work_of_separation_eV_per_guest": {"r²SCAN": -0.08, "PBEsol": 0.14, "RPBE": 0.0}, "at_this_coverage": {"r²SCAN": {"J_m2": -0.01, "percent_of_the_clean_work": -0.4}}, "agreement": "The methods disagree on the sign. In r²SCAN it lowers the work of separation of the interface. In PBEsol it raises the work of separation of the interface. In RPBE the value is within 0.05 eV of zero. They span 0.22 eV, or 157% of the largest."}, "notes_on_the_results": {"doubts": ["In r²SCAN, PBEsol and RPBE, on the faces, the cell without the guest is magnetic, and the guest can change its moments.", "The clean NiSi2 parts more easily within itself, so this isn't where the joint would break, and its own atoms may also gain by staying on the other face."]}}, "structure": {"about": "The lowest form at the interface, relaxed in r²SCAN, in Å, from the guest outwards. The interface is normal to z.", "cell": [[9.52, 3.298, 0.0], [-7.616, 6.596, 0.0], [0.0, 0.0, 25.485]], "atoms": "Si 0.00 0.00 0.00; Si -0.13 -1.80 -1.54; Si 1.87 1.50 0.04; Si -2.39 -0.56 0.09; Ti -1.35 0.37 2.14; Ti 1.44 -0.15 2.19; Si -0.43 2.60 -0.05; Si 2.44 -1.12 0.21; Si -1.99 1.51 -1.78; Si -0.19 0.50 -3.13; Ti -0.46 -2.38 2.07; Ti 0.58 2.57 2.17; N 0.20 0.95 3.35; Ni -2.05 -2.79 -0.60; Ni 1.83 -2.90 -0.98; Ni 3.81 0.46 -0.69; Si -0.06 -3.90 -0.03; N -1.71 -1.29 3.28; N 1.14 -1.85 3.26; Ni -3.92 0.55 -1.09; Ni 1.68 3.76 -0.62; Ni -0.21 -1.74 -3.87; Ti 2.40 -2.94 2.04; Ti -3.26 -1.90 2.09; Ni -2.07 3.70 -1.05; Ti -2.28 3.15 1.99; N -2.64 1.49 3.21; Si 3.71 -1.75 -1.73; Ti 3.39 1.96 2.17; N 3.06 0.34 3.34; Ti -0.12 -0.75 4.51; Ni 1.71 1.55 -3.95; Si -3.94 -1.74 -1.58; Si -2.08 -2.83 -3.00; Si 1.75 -2.83 -3.22; Ti -4.17 0.85 1.95; Si 3.59 0.51 -3.03; Si -3.92 2.64 -0.07; Ti 4.31 -0.73 2.14; Ni -2.09 1.58 -4.11; N -0.73 3.69 3.25; N 2.16 3.11 3.30; Si 1.71 -0.63 -4.69; Si 1.70 3.67 -3.00; Ti -1.08 2.04 4.49; Ti 1.81 1.47 4.52; Si -2.06 -0.64 -4.72; Si -3.99 0.49 -3.31; N -0.72 -4.03 3.26; Ti -2.96 -0.18 4.47; Si -2.08 3.74 -3.28; Si -0.14 2.68 -4.71; Ti 2.75 -1.31 4.49; N -4.51 -0.75 3.26; Ni 3.63 -1.70 -3.99; Si -5.66 -0.34 -0.02; Si 5.61 -0.80 -0.03; N 4.01 -2.40 3.22; Ti 0.85 -3.48 4.47; Ti -2.00 -2.94 4.51; Ni -3.95 -1.76 -3.92; N -1.40 0.37 5.75; N 1.48 -0.20 5.75; Si -0.19 -3.94 -4.69; Ti 0.86 4.22 4.48; N -0.43 -2.39 5.77; N 0.52 2.58 5.74; Si -5.92 1.53 -1.65; Ti -3.91 2.56 4.44; Si 3.62 2.62 -4.67; Si -0.17 -1.77 -6.22; Ti 4.68 0.90 4.50; N -5.47 1.98 3.20; Si 1.75 1.54 -6.25; Si -4.02 2.67 -4.72; N 5.95 -0.22 3.28; Si -2.04 1.55 -6.35; N -3.27 -1.84 5.76; N 2.44 -2.94 5.75; N -2.34 3.11 5.75; N 3.41 2.02 5.75; Ti 0.19 0.92 6.98; N -4.22 0.92 5.75; N 4.36 -0.75 5.76; Ni 1.71 -0.67 -7.03; Si 5.54 -0.63 -4.70; Ni -5.95 1.54 -3.97; Ti -5.79 0.37 4.47; Ti 1.15 -1.86 7.03; Ni -2.05 -0.66 -7.05; Ti -1.70 -1.29 7.07; Ti 5.61 -1.84 4.47; Si 3.63 -1.74 -6.28; Ti -7.07 1.43 2.11; Ni -0.13 2.68 -7.05; Si -3.94 -1.78 -6.24; Ti 7.23 -1.26 2.03; Ti 3.08 0.35 6.98; Ti -2.65 1.47 7.03; Si 7.49 -1.71 -1.52; Si -0.15 0.46 -7.83; Ti 2.12 3.14 6.98; Ti -0.75 3.69 7.03; Ni -0.15 -3.97 -7.03; Ti -0.74 -4.02 7.06; N -0.13 -0.71 8.25; Ti -4.52 -0.73 7.03; N 1.80 1.47 8.12; Ti 4.02 -2.38 7.04; Ni -3.99 2.64 -7.01; Si 1.75 -2.87 -7.81; Si -2.06 -2.87 -7.75; N -1.06 2.05 8.22; Ni 7.45 -1.70 -3.88; Si 3.63 0.41 -7.82; Si -5.89 1.51 -6.26; N 2.73 -1.30 8.22; Si -3.97 0.44 -7.80; N -2.97 -0.18 8.29; Si 1.79 3.72 -7.83; Si -2.07 3.72 -7.81; Ni 5.54 -0.68 -7.04; N 0.85 -3.47 8.29; N -2.01 -2.93 8.33; Ti -5.50 2.02 7.03; Ni -5.84 -0.70 -7.02; Ti 5.94 -0.18 7.07; N -7.07 1.49 5.75; N 7.20 -1.28 5.76; N 0.87 4.23 8.25; Ti 1.47 -0.14 9.26; N -3.92 2.57 8.26; N 4.65 0.89 8.25; Ti -1.42 0.42 9.40; Si 1.75 -0.69 -9.37; Si -2.03 -0.67 -9.36; Ti 0.57 2.55 9.26; Si -0.11 2.62 -9.38; Ti -0.42 -2.32 9.50; Si 7.46 -1.74 -6.22; Ti 3.35 2.00 9.26; N -5.79 0.36 8.22; Si -0.11 -4.00 -9.35; Ni -0.12 0.45 -10.17; N 5.61 -1.84 8.29; Ti -3.33 -1.85 9.50; Ti 2.46 -2.91 9.51; Ti -2.33 3.08 9.51; Ti 4.32 -0.79 9.40; Ti -4.26 0.94 9.51; Si -3.95 2.61 -9.33; Ni -2.03 -2.90 -10.02; Ni 1.80 -2.90 -10.13; Ni 3.64 0.38 -10.16; Ni -3.95 0.43 -10.12; Si 5.56 -0.71 -9.36; Ni 1.82 3.68 -10.16; Si -0.14 -1.80 -10.81; Ni -2.06 3.67 -10.12; Si -5.84 -0.71 -9.36; Si -2.03 1.49 -10.96; Si 1.78 1.50 -11.07; Si -3.93 -1.81 -10.81; Si 1.79 -0.88 11.53; Si 3.69 -1.80 -10.96; Si -1.98 -0.89 11.52; Ti -7.02 1.49 9.40; Si -0.24 2.65 11.53; Ti 7.23 -1.31 9.50; Si -0.27 -3.97 11.52; Ni 1.80 1.47 11.99; Ni -2.05 1.43 12.19; Si -3.92 2.57 11.56; Si -5.84 1.50 -10.96; Si -0.10 0.39 -12.54; Ni -0.10 -1.86 12.45; Si -2.01 -2.93 -12.32; Si -5.68 -0.65 11.53; Si 5.73 -0.62 11.52; Ni 3.76 -1.84 12.19; Si 1.82 -2.93 -12.45; Si -3.93 0.39 -12.45; Si 3.69 0.37 -12.54; Si -2.02 3.65 -12.45; Ni -3.88 -1.81 12.45; Si 1.81 3.66 -12.54; Si 7.49 -1.80 -10.81; Ni -5.84 1.53 12.19; Ni 7.47 -1.81 12.45"}, "run_times": ["relaxations with the learned potential PET-MAD, which propose the guest's sites, 3 runs (96 to 189 atoms): 89 to 487 s each on 16 vCPUs (AMD EPYC, Intel Xeon).", "r²SCAN relaxation, 8 runs (96 to 189 atoms): 94 to 2,496 s each on 8 vCPUs (AMD EPYC, Intel Xeon).", "r²SCAN single point, with a search for lower electronic states, in the DFT code, 2 runs (96 atoms): 442 to 624 s each on 8 vCPUs (AMD EPYC).", "PBEsol stresses of the perfect crystal, for its lattice, in the DFT code (3 atoms): 6 s on 16 vCPUs (AMD EPYC).", "PBEsol single point, with a search for lower electronic states, in the DFT code, 2 runs (96 atoms): 231 to 300 s each on 8 vCPUs (AMD EPYC).", "RPBE stresses of the perfect crystal, for its lattice, in the DFT code (3 atoms): 6 s on 16 vCPUs (AMD EPYC).", "RPBE single point, with a search for lower electronic states, in the DFT code, 2 runs (96 atoms): 266 to 277 s each on 8 vCPUs (AMD EPYC, Intel Xeon).", "r²SCAN single point, with a search for lower electronic states, in the DFT code (189 atoms): 1,089 s on 16 vCPUs (AMD EPYC).", "r²SCAN single point, with a search for lower electronic states, in the DFT code, 4 runs (189 atoms): 60 to 219 s each on one H200.", "r²SCAN single point, with a search for lower electronic states, in the DFT code, 2 runs (189 atoms): 66 to 171 s each on one H100.", "PBEsol single point, with a search for lower electronic states, in the DFT code, 4 runs (189 atoms): 29 to 94 s each on one H200.", "RPBE single point, with a search for lower electronic states, in the DFT code, 4 runs (189 atoms): 34 to 92 s each on one H200.", "r²SCAN relaxation, 4 runs (189 atoms): 29 to 35 s each on one H200.", "r²SCAN relaxation, 2 runs (189 atoms): 30 to 64 s each on one H100.", "PBEsol single point, with a search for lower electronic states, in the DFT code (189 atoms): 96 s on one H100.", "RPBE single point, with a search for lower electronic states, in the DFT code (189 atoms): 68 s on one H100."]}